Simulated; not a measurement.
{"formula": "Na4CaU3N8", "space_group": "R-3m", "property": "electric field gradients and quadrupole couplings", "method": {"name": "r²SCAN", "program": "dft", "known_error": "In our tests on 74 crystals, 83 quadrupole couplings of various elements lay typically 10% from the measured ones, and within 25% four times in five, though small ones can be far off."}, "notes": ["The gradients are for atoms at rest. Vzz is the tensor's principal value of largest size. A coupling is the size of eQVzz/h, for the isotope's tabulated quadrupole moment Q (Stone, IAEA, INDC(NDS)-0833, 2021). A site's number counts its element's sites in the structure's order. The gradients are calculated with harder PAW data than usual, which can change the gradients at elements other than U by about a tenth.", "Spin–orbit coupling is left out, which can move the gradients at and beside U. In our tests it moved some heavy elements' by next to nothing, and Bi's in Bi₂Se₃ by over half.", "The remaining notes are on the crystal's structure and ground state.", "In our tests against measurement, r²SCAN bound U₂N₃ too strongly, by 0.12 to 0.15 eV per atom, though it had UN's formation energy right.", "The gap in r²SCAN is typically 20 to 30% too narrow, by our tests.", "With spin–orbit coupling a gap in r²SCAN is usually too narrow, so it needn't be nearer the real one than the gap without."], "structure": {"cell": {"a": 6.961, "c": 16.728}, "sites": [["Na", "3a", 0, 0, 0], ["Na", "9e", 0.5, 0, 0], ["Ca", "3b", 0, 0, 0.5], ["U", "9d", 0.5, 0, 0.5], ["N", "6c", 0, 0, 0.2312], ["N", "18h", 0.1491, 0.8509, 0.106]], "relaxed_in": "r²SCAN", "starting_structure": "a calculated one from the Alexandria database"}, "values": {"sites": {"Na1": {"Vzz_1e21_V_per_m2": -1.18, "asymmetry": 0.0, "isotope": "23Na", "quadrupole_coupling_size_MHz": 2.97, "highest_NQR_line_MHz": 1.48}, "Na2": {"Vzz_1e21_V_per_m2": -0.82, "asymmetry": 0.37, "isotope": "23Na", "quadrupole_coupling_size_MHz": 2.06, "highest_NQR_line_MHz": 1.05}, "Ca": {"Vzz_1e21_V_per_m2": 5.27, "asymmetry": 0.0, "isotope": "43Ca", "quadrupole_coupling_size_MHz": 5.2, "highest_NQR_line_MHz": 1.11}, "U": {"Vzz_1e21_V_per_m2": 74.7, "asymmetry": 0.76, "Vzz_axis": "at 66° to its shortest bond (to N)"}, "N1": {"Vzz_1e21_V_per_m2": 1.09, "asymmetry": 0.0, "isotope": "14N", "quadrupole_coupling_size_MHz": 0.537, "highest_NQR_line_MHz": 0.403}, "N2": {"Vzz_1e21_V_per_m2": 1.73, "asymmetry": 0.19, "isotope": "14N", "quadrupole_coupling_size_MHz": 0.855, "highest_NQR_line_MHz": 0.683}}}, "ground_state": {"method": "r²SCAN", "program": "dft", "energy_above_hull_meV_per_atom": 0, "magnetic_order": "none"}, "run_times": {"this_property": ["r²SCAN single point with electric field gradients (16 atoms, 243 k-points, 800 eV cutoff): 84 s on 4 vCPUs (Intel Xeon)."]}}